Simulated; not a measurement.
{"formula": "Sc3Ru2In", "space_group": "P4/mmm", "property": "orbital make-up of the electronic states", "method": {"name": "r²SCAN, with Löwdin's projections of the states", "program": "our DFT code", "known_error": "In our tests on 61 crystals, our DFT code and VASP agreed within 0.05 eV on a centre and 1 point on a share nine times in ten, but another choice of orbitals often changes a share by 10 to 60% of itself, and typically moves a centre by 0.1 eV, or by 0.3 for an early metal's d and 0.7 for a metal's p."}, "notes": ["Our DFT code projects the states on free atoms' orbitals, made orthogonal by Löwdin's method, and our own script averages over energy, so counts and shares are approximate.", "A shell's centre is the mean energy of the middle 80% of its filled states, over all its element's atoms, and its marks are the means around their 10% and 90% points. Its count includes its share of the bonds, so a formally empty shell has one too.", "Energies are from the Fermi level, and states are counted down to −12 eV, or −17 for Sc 3d, In 5s and In 5p. A shell may have gaps between its marks, so its centre is a mean and needn't be a level. Weight in a distant band can pull a mark far out, and the centre too.", "Densities of states are of both spins, and are converged to about 5%, except beside narrow peaks and in dips. Those at the Fermi level are averaged over about 0.1 eV, so beside a steep edge they take in its tail.", "The rest of the states lies in shells that aren't named, such as most elements' outer s, or in no orbital, as between the atoms. Most metals' empty p shells aren't projected on, so their neighbours' counts and shares take in part of that weight.", "The d shell of Sc is wide enough to take in part of the neighbours' states, so its weight in the filled states and at the Fermi level can be too high.", "These states are calculated without spin–orbit coupling, which would split In 5p."], "values": {"filled_shells": {"Sc 3d": {"electrons_per_atom": 1.8, "centre_eV": -1.89, "lower_mark_eV": -3.6, "upper_mark_eV": -0.4}, "Ru 4d": {"electrons_per_atom": 7.5, "centre_eV": -1.95, "lower_mark_eV": -3.1, "upper_mark_eV": -0.9}, "In 5s": {"electrons_per_atom": 1.2, "centre_eV": -5.84, "lower_mark_eV": -8.0, "upper_mark_eV": -2.5}, "In 5p": {"electrons_per_atom": 2.4, "centre_eV": -2.45, "lower_mark_eV": -6.0, "upper_mark_eV": -0.6}}, "states_at_the_fermi_level_per_eV_per_atom": 0.48, "mean_states_per_eV_per_atom_in_ranges_from_the_fermi_level": {"−1.5 to 0 eV": 0.93, "−0.3 to 0 eV": 0.49, "0 to 0.3 eV": 0.4, "0 to 1.5 eV": 0.46}, "shares_at_the_fermi_level_percent": {"Sc 3d": 46, "Ru 4d": 22, "In 5p": 11, "In 5s": 1, "the rest": 20}, "states_at_the_fermi_level_per_eV_per_atom_of_its_element": {"Sc 3d": 0.44, "Ru 4d": 0.33, "In 5s": 0.029, "In 5p": 0.31}}, "structure": {"cell": {"a": 3.279, "c": 10.21}, "sites": [["Sc", "1a", 0, 0, 0], ["Sc", "2g", 0, 0, 0.2987], ["Ru", "2h", 0.5, 0.5, 0.1584], ["In", "1d", 0.5, 0.5, 0.5]], "relaxed_in": "r²SCAN", "starting_structure": "a calculated one, made by putting other elements into a structure from the Materials Project or the Crystallography Open Database and relaxing it with the learned potential PET-OMat"}, "ground_state": {"method": "r²SCAN", "program": "our DFT code", "energy_above_hull_meV_per_atom": 0, "magnetic_order": "none"}, "notes_on_the_results": {"notes": ["Within 1.5 eV of the Fermi level the density of states, per eV and atom and averaged over about 0.1 eV, is highest (1.57) at the lower end of that range. Within 1.5 eV of the Fermi level it is lowest (0.24) at +0.80 eV."]}, "run_times": {"this_property": ["Our DFT code, r²SCAN single point with density of states (6 atoms, 484 k-points, 2,800-point k-mesh for the density of states): 26 s on 4 vCPUs (AMD EPYC)."]}}